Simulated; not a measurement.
{"formula": "KSrYCl6", "space_group": "P-31c", "property": "refractive index and optical absorption", "method": {"name": "r²SCAN+rVV10 by independent particles, moved to HSE06's gap, without excitons, local fields, phonons or spin–orbit coupling", "program": "dft", "known_error": "In our tests on 54 crystals with direct gaps over 1.2 eV, it missed the refractive index measured below the gap by 3% on average, while Abbe numbers were about a quarter too high, and absorption near the edge was often only half the measured."}, "notes": ["The onsets rest on HSE06's gap, which is too narrow in such halides, and leave out excitons, which lower a real edge and so take back part of that error. In our tests on five, that gap lay from 1.5 eV under the measured edge of absorption to 0.3 above it.", "The remaining notes are on the crystal's structure and ground state.", "The gap of a halide in r²SCAN+rVV10 is typically 25 to 35% too narrow, by our tests."], "structure": {"cell": {"a": 7.269, "c": 12.494}, "sites": [["K", "2b", 0, 0, 0], ["Sr", "2c", "1/3", "2/3", 0.25], ["Y", "2d", "2/3", "1/3", 0.25], ["Cl", "12i", 0.0253, 0.3761, 0.6303]], "relaxed_in": "r²SCAN+rVV10", "starting_structure": "a calculated one from the Alexandria database"}, "values": {"refractive_index_at_long_wavelengths": 1.63, "electronic_permittivity": 2.65, "refractive_index_at_589_nm": 1.65, "refractive_index_at_589_nm_by_polarisation": {"across c": 1.65, "along c": 1.63}, "birefringence_at_long_wavelengths": 0.02, "birefringence_at_589_nm": 0.021, "abbe_number": 44, "onset_of_direct_absorption_at_1_per_μm_eV": 6.78, "onset_above_band_gap_eV": 0.11, "onset_of_direct_absorption_at_10_per_μm_eV": 6.86, "direct_absorption_at_589_nm_per_μm": 0, "efficiency_of_an_ideal_solar_cell_0.5_μm_thick_by_direct_absorption_percent": 0.0}, "ground_state": {"method": "r²SCAN+rVV10", "program": "dft", "energy_above_hull_meV_per_atom": 48, "magnetic_order": "none"}, "notes_on_the_results": {"notes": ["Every transition is moved up by 0.93 eV, which makes the least direct gap 6.73 eV, as in HSE06. The band gap in HSE06 is 6.67 eV, and without phonons nothing is absorbed between the two.", "The transition across r²SCAN+rVV10's least direct gap, at M, is forbidden or nearly so: its Kane energy 2|p|²/m is under 0.01 eV. The first transition at that point whose mean Kane energy is 1 eV or more lies 0.31 eV higher.", "The polarisations' onsets lie close together: their spread, from where one reaches 1 per μm to where all do, is 0.01 eV.", "Up to 14 eV, the mean ε₂, smoothed by 0.1 eV, has peaks of 4.5 at 7.4 eV and 4.2 at 9.5 eV."]}, "run_times": {"this_property": ["HSE06 single point with band energies (18 atoms, 12 k-points, bands at 2 k-points): 26 s on 16 vCPUs (Intel Xeon).", "r²SCAN+rVV10 single point with independent-particle optics (18 atoms, 48 k-points, 200 bands, k·p interpolation between the k-points): 71 s on 4 vCPUs (Intel Xeon).", "r²SCAN+rVV10 single point with independent-particle optics (18 atoms, 48 k-points, 1 k-point for the optics, 81 empty bands): 42 s on 4 vCPUs (Intel Xeon).", "Together these used 14 vCPU-minutes."]}}